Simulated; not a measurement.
{"formula": "LaAuO", "space_group": "P4/nmm", "property": "point defect", "of": {"defect": "Cl on O's site"}, "method": {"name": "HSE06 supercell at one k-point, with the atoms held where r²SCAN left them after a search in PBEsol, and corrected for its size", "program": "VASP 6.6.1, with our DFT code for the band gap and the permittivities, and pydefect 0.10.1 for the correction"}, "notes": ["Charges from +1 to −1 were calculated, in a supercell of 48 atoms whose images lie 11.1 Å apart. There, at one mean-value k-point, away from Γ, VASP relaxed ten defect structures with PBEsol, and then, with r²SCAN, the best at each charge that the defect held. A relaxation stops, often at its first step in the second functional, once it is predicted to gain under 4 meV more in the first or 8 meV in the second, and that gain is counted. One that runs out of steps may have up to 50 meV left. The size correction (after Kumagai and Oba) uses a static permittivity of 19 to 27 by axis.", "Only the nearest neighbours are listed, so longer bonds may be left out.", "A shallow level's depth isn't the hybrid's own, since the model takes its mass and permittivity from the study in r²SCAN."], "caution": "Some of these results are doubtful; see the notes after them.", "values": {"host_band_gap_eV": 0.38, "stable_charges": [1, 0], "transition_levels": [{"charges": "+1/0", "above_valence_band_eV": 0.38, "below_conduction_band_eV": 0.0, "kind": "shallow donor"}]}, "structure": {"origin_choice": 2, "cell": {"a": 4.05, "c": 7.562}, "sites": [["La", "2c", 0.25, 0.25, 0.1633], ["Au", "2c", 0.25, 0.25, 0.587], ["O", "2a", 0.75, 0.25, 0]], "relaxed_in": "r²SCAN", "starting_structure": "a calculated one, made by putting other elements into a structure from the Materials Project or the Crystallography Open Database and relaxing it with the learned potential PET-OMat"}, "ground_state": {"method": "r²SCAN", "program": "our DFT code", "energy_above_hull_meV_per_atom": 0, "magnetic_order": "none"}, "notes_on_the_results": {"notes": ["The perfect crystal gains by a distortion that a defect or a carrier set off in another calculation, so it is probably unstable at 0 K, and these numbers are for the undistorted form.", "VASP then ran HSE06 on two of the defect's structures and on the perfect cell, with the atoms held. Those are the states that were stable in r²SCAN or might become so, and the hybrid hasn't tested any other charge. The valence-band top is the perfect cell's highest level, moved by r²SCAN's step from its k-point to the true top, and the gap of 0.4 eV is HSE06's by our DFT code. These values leave out spin–orbit coupling, which narrows the ground state's gap by 0.04 eV.", "As the Fermi level rises through the gap, the defect's charge goes from +1 to 0. (+1/0) is shallow: no deeper state of its electron was found, and a hydrogen-like model with a calculated band mass of 0.38 free-electron masses binds it by under 0.01 eV. No negative state was found to be stable in the gap.", "Counting from the valence-band top, the study from r²SCAN's energies, in the same gap, has (+1/0) shallow, under 0.01 eV from the conduction-band bottom by a hydrogen-like model.", "At a charge of +1, it has 4 La at 2.69 Å and 4 O at 2.86 Å, where O had 4 La at 2.37 Å and 4 O at 2.86 Å.", "In HSE06 some of the charge is in a band at a charge of 0, so that state is left out.", "Much of the conduction-band bottom lies on La, whose 4f levels r²SCAN misplaces, so the defect's levels are less sure than usual. At a charge of −1 the extra electrons spread widely from each of the search's usual starting structures that settled in PBEsol, whose conduction band lies too low. So four distorted starting structures were relaxed again at a k-point where that band lies 0.60 eV higher. None gave a settled structure with those electrons localised in the gap. A DX centre isn't ruled out.", "These further numbers aren't settled. A state at a charge of 0 isn't counted, since some of the charge is in a band. If it is counted, then by HSE06's own states, at +1 and 0, (+1/0) lies 0.43 eV inside the conduction band. The energy of so spread an electron depends on the cell. At its one k-point, the perfect crystal's lowest empty level lies 0.65 eV above the conduction-band bottom, and the electron gains up to 0.13 eV by exchange with itself.", "The remaining notes are on the crystal's structure and ground state.", "In r²SCAN, a gap as narrow as this crystal's is often half the real one, or less."], "on_the_method": {"known_error": "Twenty donors' levels were 0.13 eV from measured ones on average, but the eight deeper than 0.1 eV were 0.3 off and the worst 1.2."}}, "run_times": {"this_property": ["Our DFT code, r²SCAN single point (6 atoms, 64 k-points): 5 s on 4 vCPUs (Intel Xeon 6975P-C).", "Our DFT code, HSE06 single point with band energies (6 atoms, 128 k-points, bands at 3 k-points): 47 s on 16 vCPUs (AMD EPYC).", "Our DFT code, r²SCAN single point with band energies (6 atoms, 144 k-points, bands at 4 k-points): 7 s on 4 vCPUs (AMD EPYC).", "Our DFT code, r²SCAN DFPT Γ-point phonons, permittivity and Born charges with their ground state (6 atoms, 192 k-points, 1,183-point k-mesh for the density and further k-points of its own for the field's response): 78 s on 4 vCPUs (Intel Xeon 6975P-C).", "pydefect, finite-size charge corrections, 10 runs: 2 s each on 4 vCPUs, summing to 20 s.", "Its runs, timed or not, include those on the perfect crystal, and the semilocal search for the defect's structures."]}}